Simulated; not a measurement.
{"material": "TiAl(101) on Ti-ended CaTiO₃(010) (orthorhombic perovskite structure)", "family": "metal films on oxides and halides", "design": {"metal": "TiAl(101)", "substrate": "CaTiO3(010):Ti"}, "interface": "TiAl(101) on Ti-ended CaTiO₃(010) (orthorhombic perovskite structure)", "metal_structure": "L1₀", "model": "A clean film on a clean face, at 0 K. It is strained to a common cell with at least six of its atoms to a layer, and never to a smaller one or a multiple of that, even where the two lattices match, so it usually meets the face at many different sites. The work of adhesion is the work to part them, or twice the metal's surface energy if that is less. The contact angle follows from it by the Young–Dupré equation.", "method": "r²SCAN+rVV10 with PAW at 450 eV, in the DFT code. The learned potential PET-MAD searched for the face's reconstruction and the film's placing, and DFT relaxed the lowest that it found, with the ceramic's lower half held and the film's outer layers rigid. There is no dipole correction. Each material's crystal and surface energy, and an insulator's band edges, were calculated once beforehand, and aren't among this design's timed runs.", "check_against_measurements": {"summary": "The work of adhesion was compared with published wetting, mostly read at second hand (Harding 1970, Ogino 1973, Li 1992, Gladkikh 2015, and others). Nearly all is of liquid drops, whose works were divided by 0.78, the median ratio of the liquids' measured tensions to the calculated surface energies. On 46 pairs, changes were 0.73 J/m² off, against 0.84 for predicting none, but changes of substrate alone were no better than predicting none, and Fe, Co and Ni on silica came out about 1 J/m² too low. So the least change is supported only for a change of metal. A single contact angle, fitted to all pairs, does better, at 0.60. Pairs that reacted in the laboratory were left out, though some are allowed here, such as Ti on MgO. The angle was not scored, and the height and the barrier are unchecked. Three pairs that were found later, on Y₂O₃ and BaTiO₃, were missed by 0.4 to 0.6 J/m², and leave those figures nearly as they are. Only 16 of the listed crystals were compared, so the rest are unchecked, as are films of Sb, Bi and compounds.", "properties": {"work of adhesion": {"bar": "missed, with an error in a change of 0.73 J/m² where at most 0.45 was allowed, and 73% of signs right where 80% were needed", "least_change_taken_as_resolved": "0.8 J/m²"}}, "failed": {"a work of adhesion's change between two substrates": "an error in a change of 0.68 J/m², against a bar of 0.45 and 0.60 for predicting no change"}}, "known_limit": "The work to part is the strained film's, while the metal's surface energy is the unstrained one. The contact angle, the cap on the work of adhesion and any interface energy therefore mix the two, and may be biased where the strain changes the film's area by over 5%, as it does in this cell. The size of that bias wasn't calculated.", "warnings": ["This face's ending names its highest atoms, or an ionic crystal's highest cation, which needn't make up its whole outer plane.", "A barrier below about 1 eV may be no barrier at all, since r²SCAN's Fermi level stops near its own conduction edge, which lies up to 0.8 eV below HSE06's.", "There is no Hubbard U, and no spin unless the metal is a magnet, so electrons that pass to the oxide's cations are poorly described.", "The film is perfectly ordered, and none of its elements is let gather at a face. Its contact angle is only formal."], "work_of_adhesion_J_per_m2": 1.98, "work_to_part_J_per_m2": 1.98, "work_to_part_before_sides_relax_J_per_m2": 4.05, "work_to_part_by_PET_MAD_J_per_m2": 1.58, "given_back_as_sides_relax_J_per_m2": {"film": 0.51, "ceramic": 1.56}, "contact_angle_degrees": 92, "metal_surface_energy_J_per_m2": 2.05, "ceramic_surface_energy_mean_of_both_faces_J_per_m2": 1.47, "first_layer_above_highest_ceramic_atom_angstrom": 1.37, "first_layer_to_nearest_ceramic_atom": {"Al–Ca": {"least_angstrom": 4.39, "mean_angstrom": 4.86, "film_atoms": 9, "film_atoms_near_the_least": 3, "near_means_within_angstrom": 0.35}, "Al–O": {"least_angstrom": 1.86, "mean_angstrom": 2.65, "film_atoms": 9, "film_atoms_near_the_least": 3, "near_means_within_angstrom": 0.35}, "Al–Ti": {"least_angstrom": 2.67, "mean_angstrom": 2.92, "film_atoms": 9, "film_atoms_near_the_least": 6, "near_means_within_angstrom": 0.35}, "Ti–Ca": {"least_angstrom": 3.53, "mean_angstrom": 4.41, "film_atoms": 9, "film_atoms_near_the_least": 1, "near_means_within_angstrom": 0.35}, "Ti–O": {"least_angstrom": 1.99, "mean_angstrom": 2.12, "film_atoms": 9, "film_atoms_near_the_least": 9, "near_means_within_angstrom": 0.35}, "Ti–Ti": {"least_angstrom": 2.64, "mean_angstrom": 2.79, "film_atoms": 9, "film_atoms_near_the_least": 9, "near_means_within_angstrom": 0.35}}, "in_the_top_angstrom_of_a_cell_of_the_bare_face": "4 O and 2 Ti", "area_angstrom2": 116.3, "film_principal_strains": [-0.0071, -0.0597], "angle_as_laid_between_film_shortest_in_plane_bond_and_face_shortest_repeat_degrees": 26.9, "k_mesh": [5, 1, 1], "electron_barrier_with_HSE06_edges_eV": 0.21, "ceramic_HSE06_gap_on_its_mesh_eV": 3.94, "barrier_range_over_the_middle_atoms_eV": 0.56, "barrier_definition": "The bulk's HSE06 conduction edge, lined up on the electrostatic potential at the slab's middle atoms, less the slab's r²SCAN+rVV10 Fermi level. The range is the span of those atoms' line-ups. That span is between single sites of a thin, relaxed slab, and isn't the mean's error. In 173 test designs the innermost atoms alone moved the mean by at most about 0.25 eV.", "bulk_HSE06_and_r2SCAN_edges_seconds_on_16_CPUs": 83, "crystals": ["CaTiO₃ is indexed in Pnma, with a = 5.435 Å, b = 7.608 Å, c = 5.350 Å, as DFT relaxed it. It started from the Crystallography Open Database's entry 1567488, which PET-MAD relaxed first.", "TiAl is indexed in P4/mmm, with a = 2.806 Å, c = 4.057 Å, as DFT relaxed it. It started from the Materials Project's entry mp-1953, which PET-MAD relaxed first."], "structure_relaxed_by_PET_MAD": {"cell_angstrom": [[0.0, 5.435, 0.0], [-21.402, 0.0, 0.0], [0.0, 0.0, 33.829]], "elements": ["Ca", "Ca", "Ca", "Ca", "Ca", "Ca", "Ca", "Ca", "O", "O", "O", "O", "O", "O", "O", "O", "O", "O", "O", "O", "O", "O", "O", "O", "Ti", "Ti", "Ti", "Ti", "Ti", "Ti", "Ti", "Ti", "O", "O", "O", "O", "O", "O", "O", "O", "Ca", "Ca", "Ca", "Ca", "Ca", "Ca", "Ca", "Ca", "O", "O", "O", "O", "O", "O", "O", "O", "O", "O", "O", "O", "O", "O", "O", "O", "Ti", "Ti", "Ti", "Ti", "Ti", "Ti", "Ti", "Ti", "O", "O", "O", "O", "O", "O", "O", "O", "Ca", "Ca", "Ca", "Ca", "Ca", "Ca", "Ca", "Ca", "O", "O", "O", "O", "O", "O", "O", "O", "O", "O", "O", "O", "O", "O", "O", "O", "Ti", "Ti", "Ti", "Ti", "Ti", "Ti", "Ti", "Ti", "O", "O", "O", "O", "O", "O", "O", "O", "Ca", "Ca", "Ca", "Ca", "Ca", "Ca", "Ca", "Ca", "O", "O", "O", "O", "O", "O", "O", "O", "O", "O", "O", "O", "O", "O", "O", "O", "Ti", "Ti", "Ti", "Ti", "Ti", "Ti", "Ti", "Ti", "O", "O", "O", "O", "O", "O", "O", "O", "Ti", "Ti", "Ti", "Ti", "Ti", "Ti", "Ti", "Ti", "Ti", "Al", "Al", "Al", "Al", "Al", "Al", "Al", "Al", "Al", "Ti", "Ti", "Ti", "Ti", "Ti", "Ti", "Ti", "Ti", "Ti", "Al", "Al", "Al", "Al", "Al", "Al", "Al", "Al", "Al", "Ti", "Ti", "Ti", "Ti", "Ti", "Ti", "Ti", "Ti", "Ti", "Al", "Al", "Al", "Al", "Al", "Al", "Al", "Al", "Al", "Ti", "Ti", "Ti", "Ti", "Ti", "Ti", "Ti", "Ti", "Ti", "Al", "Al", "Al", "Al", "Al", "Al", "Al", "Al", "Al"], "positions_angstrom": [[-13.29, 0.269, 5.69], [-7.94, 0.269, 5.69], [-2.589, 0.269, 5.69], [-18.641, 0.269, 5.69], [-16.135, 2.986, 5.691], [-10.785, 2.986, 5.691], [-5.434, 2.986, 5.691], [-0.084, 2.986, 5.691], [-13.03, 2.584, 5.5], [-7.679, 2.584, 5.5], [-2.329, 2.584, 5.5], [-18.38, 2.584, 5.5], [-11.046, 5.302, 5.5], [-5.696, 5.302, 5.5], [-0.345, 5.302, 5.5], [-16.396, 5.302, 5.5], [-14.452, 4.331, 7.121], [-9.102, 4.331, 7.121], [-3.752, 4.331, 7.121], [-19.803, 4.331, 7.121], [-14.973, 1.613, 7.121], [-9.622, 1.613, 7.121], [-4.272, 1.613, 7.121], [-20.323, 1.613, 7.121], [-13.376, 2.772, 7.351], [-8.026, 2.772, 7.351], [-2.675, 2.772, 7.351], [-18.727, 2.772, 7.351], [-16.05, 0.054, 7.351], [-10.699, 0.054, 7.351], [-5.349, 0.054, 7.351], [-21.4, 0.054, 7.351], [-12.295, 1.084, 7.67], [-6.944, 1.084, 7.67], [-1.594, 1.084, 7.67], [-17.645, 1.084, 7.67], [-11.78, 3.801, 7.67], [-6.43, 3.801, 7.67], [-1.079, 3.801, 7.67], [-17.131, 3.801, 7.67], [-13.341, 5.206, 9.345], [-7.991, 5.206, 9.345], [-2.64, 5.206, 9.345], [-18.692, 5.206, 9.345], [-10.735, 2.488, 9.345], [-5.385, 2.488, 9.345], [-0.034, 2.488, 9.345], [-16.086, 2.488, 9.345], [-13.774, 2.814, 9.313], [-8.423, 2.814, 9.313], [-3.073, 2.814, 9.313], [-19.124, 2.814, 9.313], [-15.653, 0.097, 9.313], [-10.303, 0.097, 9.313], [-4.952, 0.097, 9.313], [-21.004, 0.097, 9.313], [-11.819, 3.857, 10.911], [-6.469, 3.857, 10.911], [-1.118, 3.857, 10.911], [-17.17, 3.857, 10.911], [-12.258, 1.139, 10.911], [-6.907, 1.139, 10.911], [-1.557, 1.139, 10.911], [-17.608, 1.139, 10.911], [-16.047, 5.419, 11.201], [-10.696, 5.419, 11.201], [-5.346, 5.419, 11.201], [-21.397, 5.419, 11.201], [-13.381, 2.702, 11.201], [-8.031, 2.702, 11.201], [-2.68, 2.702, 11.201], [-18.732, 2.702, 11.201], [-14.934, 1.579, 11.523], [-9.584, 1.579, 11.523], [-4.233, 1.579, 11.523], [-20.285, 1.579, 11.523], [-14.494, 4.296, 11.523], [-9.143, 4.296, 11.523], [-3.793, 4.296, 11.523], [-19.844, 4.296, 11.523], [-13.394, 0.208, 13.113], [-8.085, 0.214, 13.12], [-2.727, 0.213, 13.078], [-18.772, 0.222, 13.093], [-16.005, 2.933, 13.101], [-10.644, 2.934, 13.107], [-5.322, 2.913, 13.118], [-21.361, 2.921, 13.109], [-12.985, 2.636, 13.184], [-7.629, 2.599, 13.183], [-2.297, 2.575, 13.139], [-18.304, 2.572, 13.161], [-11.098, 5.307, 13.174], [-5.762, 5.334, 13.171], [-0.399, 5.361, 13.135], [-16.442, 5.362, 13.174], [-14.476, 4.357, 14.819], [-9.136, 4.278, 14.83], [-3.797, 4.293, 14.726], [-19.83, 4.281, 14.707], [-14.946, 1.629, 14.808], [-9.602, 1.581, 14.755], [-4.203, 1.565, 14.864], [-20.255, 1.541, 14.873], [-13.364, 2.722, 15.034], [-8.02, 2.699, 15.073], [-2.671, 2.757, 14.973], [-18.697, 2.75, 15.044], [-16.06, 0.017, 15.001], [-10.671, 0.001, 15.062], [-5.407, -0.028, 15.037], [-0.018, -0.007, 14.986], [-12.261, 1.192, 15.386], [-6.9, 1.111, 15.386], [-1.489, 1.198, 15.353], [-17.565, 1.155, 15.444], [-11.849, 3.889, 15.436], [-6.474, 3.829, 15.397], [-1.139, 3.851, 15.184], [-17.136, 3.902, 15.335], [-13.321, 5.203, 16.87], [-7.985, 5.258, 17.028], [-2.679, 5.342, 16.742], [-18.791, 5.267, 16.908], [-10.746, 2.488, 16.893], [-5.311, 2.457, 16.925], [0.042, 2.616, 16.789], [-16.112, 2.503, 16.848], [-13.872, 2.922, 17.1], [-8.451, 2.598, 17.052], [-3.003, 3.092, 17.046], [-19.061, 2.895, 16.933], [-15.557, 0.234, 17.149], [-10.27, 0.118, 16.978], [-4.94, 0.068, 16.998], [-21.159, -0.376, 16.942], [-11.907, 3.861, 18.966], [-6.464, 3.813, 18.395], [-1.299, 4.048, 19.536], [-17.204, 3.903, 18.38], [-12.173, 1.199, 18.398], [-6.827, 1.051, 18.89], [-1.402, 1.305, 18.252], [-17.474, 1.164, 19.127], [-16.075, 5.231, 18.891], [-10.78, 5.326, 18.887], [-5.364, 5.303, 18.881], [-21.462, 5.48, 18.782], [-13.341, 2.522, 18.905], [-7.956, 2.804, 18.945], [-2.583, 2.576, 18.836], [-18.739, 2.776, 18.921], [-14.865, 1.475, 19.814], [-9.129, 1.362, 19.909], [-4.173, 1.545, 19.014], [-20.016, 1.308, 18.71], [-14.498, 4.253, 19.681], [-9.176, 4.287, 19.095], [-4.068, 4.01, 19.907], [-19.976, 4.219, 19.301], [-23.804, 8.929, 21.34], [-21.343, 9.847, 21.242], [-26.063, 7.641, 20.832], [-28.528, 6.437, 20.976], [-33.313, 9.373, 21.138], [-30.818, 10.489, 21.153], [-35.818, 8.258, 21.385], [-38.171, 6.97, 21.142], [-40.514, 11.256, 20.375], [-21.366, 7.072, 21.418], [-40.419, 8.351, 21.615], [-23.766, 6.222, 21.501], [-26.146, 10.383, 21.483], [-31.005, 7.806, 21.411], [-28.492, 9.067, 21.484], [-33.363, 6.624, 21.371], [-35.764, 10.921, 21.16], [-38.243, 9.718, 21.517], [-22.243, 5.76, 23.738], [-41.264, 6.964, 23.688], [-24.61, 10.069, 23.728], [-26.965, 8.833, 23.661], [-31.785, 6.396, 23.674], [-29.402, 7.624, 23.676], [-34.208, 10.664, 23.606], [-36.55, 9.473, 23.704], [-38.862, 8.223, 23.787], [-22.233, 8.488, 23.622], [-41.275, 9.715, 23.68], [-24.646, 7.363, 23.654], [-27.038, 6.153, 23.64], [-31.788, 9.148, 23.628], [-29.381, 10.353, 23.614], [-34.155, 7.952, 23.64], [-36.558, 6.745, 23.606], [-38.939, 10.972, 23.657], [-23.078, 7.185, 26.021], [-42.102, 8.393, 26.021], [-25.456, 5.977, 26.021], [-27.834, 10.204, 26.021], [-32.59, 7.789, 26.021], [-30.212, 8.996, 26.021], [-34.968, 6.581, 26.021], [-37.346, 10.808, 26.021], [-39.724, 9.6, 26.021], [-23.078, 9.902, 26.021], [-42.102, 11.11, 26.021], [-25.456, 8.694, 26.021], [-27.834, 7.487, 26.021], [-32.59, 10.506, 26.021], [-30.212, 6.279, 26.021], [-34.968, 9.298, 26.021], [-37.346, 8.091, 26.021], [-39.724, 6.883, 26.021], [-23.847, 8.553, 28.328], [-21.469, 9.76, 28.328], [-26.225, 7.345, 28.328], [-28.603, 6.137, 28.328], [-33.359, 9.157, 28.328], [-30.981, 10.364, 28.328], [-35.737, 7.949, 28.328], [-38.115, 6.741, 28.328], [-40.493, 10.968, 28.328], [-21.469, 7.043, 28.328], [-40.493, 8.251, 28.328], [-23.847, 5.835, 28.328], [-26.225, 10.062, 28.328], [-30.981, 7.647, 28.328], [-28.603, 8.855, 28.328], [-33.359, 6.439, 28.328], [-35.737, 10.666, 28.328], [-38.115, 9.458, 28.328]]}, "structure_relaxed_by_DFT": {"cell_angstrom": [[0.0, 5.435, 0.0], [-21.402, 0.0, 0.0], [0.0, 0.0, 33.829]], "elements": ["Ca", "Ca", "Ca", "Ca", "Ca", "Ca", "Ca", "Ca", "O", "O", "O", "O", "O", "O", "O", "O", "O", "O", "O", "O", "O", "O", "O", "O", "Ti", "Ti", "Ti", "Ti", "Ti", "Ti", "Ti", "Ti", "O", "O", "O", "O", "O", "O", "O", "O", "Ca", "Ca", "Ca", "Ca", "Ca", "Ca", "Ca", "Ca", "O", "O", "O", "O", "O", "O", "O", "O", "O", "O", "O", "O", "O", "O", "O", "O", "Ti", "Ti", "Ti", "Ti", "Ti", "Ti", "Ti", "Ti", "O", "O", "O", "O", "O", "O", "O", "O", "Ca", "Ca", "Ca", "Ca", "Ca", "Ca", "Ca", "Ca", "O", "O", "O", "O", "O", "O", "O", "O", "O", "O", "O", "O", "O", "O", "O", "O", "Ti", "Ti", "Ti", "Ti", "Ti", "Ti", "Ti", "Ti", "O", "O", "O", "O", "O", "O", "O", "O", "Ca", "Ca", "Ca", "Ca", "Ca", "Ca", "Ca", "Ca", "O", "O", "O", "O", "O", "O", "O", "O", "O", "O", "O", "O", "O", "O", "O", "O", "Ti", "Ti", "Ti", "Ti", "Ti", "Ti", "Ti", "Ti", "O", "O", "O", "O", "O", "O", "O", "O", "Ti", "Ti", "Ti", "Ti", "Ti", "Ti", "Ti", "Ti", "Ti", "Al", "Al", "Al", "Al", "Al", "Al", "Al", "Al", "Al", "Ti", "Ti", "Ti", "Ti", "Ti", "Ti", "Ti", "Ti", "Ti", "Al", "Al", "Al", "Al", "Al", "Al", "Al", "Al", "Al", "Ti", "Ti", "Ti", "Ti", "Ti", "Ti", "Ti", "Ti", "Ti", "Al", "Al", "Al", "Al", "Al", "Al", "Al", "Al", "Al", "Ti", "Ti", "Ti", "Ti", "Ti", "Ti", "Ti", "Ti", "Ti", "Al", "Al", "Al", "Al", "Al", "Al", "Al", "Al", "Al"], "positions_angstrom": [[-13.29, 0.269, 5.69], [-7.94, 0.269, 5.69], [-2.589, 0.269, 5.69], [-18.641, 0.269, 5.69], [-16.135, 2.986, 5.691], [-10.785, 2.986, 5.691], [-5.434, 2.986, 5.691], [-0.084, 2.986, 5.691], [-13.03, 2.584, 5.5], [-7.679, 2.584, 5.5], [-2.329, 2.584, 5.5], [-18.38, 2.584, 5.5], [-11.046, 5.302, 5.5], [-5.696, 5.302, 5.5], [-0.345, 5.302, 5.5], [-16.396, 5.302, 5.5], [-14.452, 4.331, 7.121], [-9.102, 4.331, 7.121], [-3.752, 4.331, 7.121], [-19.803, 4.331, 7.121], [-14.973, 1.613, 7.121], [-9.622, 1.613, 7.121], [-4.272, 1.613, 7.121], [-20.323, 1.613, 7.121], [-13.376, 2.772, 7.351], [-8.026, 2.772, 7.351], [-2.675, 2.772, 7.351], [-18.727, 2.772, 7.351], [-16.05, 0.054, 7.351], [-10.699, 0.054, 7.351], [-5.349, 0.054, 7.351], [-21.4, 0.054, 7.351], [-12.295, 1.084, 7.67], [-6.944, 1.084, 7.67], [-1.594, 1.084, 7.67], [-17.645, 1.084, 7.67], [-11.78, 3.801, 7.67], [-6.43, 3.801, 7.67], [-1.079, 3.801, 7.67], [-17.131, 3.801, 7.67], [-13.341, 5.206, 9.345], [-7.991, 5.206, 9.345], [-2.64, 5.206, 9.345], [-18.692, 5.206, 9.345], [-10.735, 2.488, 9.345], [-5.385, 2.488, 9.345], [-0.034, 2.488, 9.345], [-16.086, 2.488, 9.345], [-13.774, 2.814, 9.313], [-8.423, 2.814, 9.313], [-3.073, 2.814, 9.313], [-19.124, 2.814, 9.313], [-15.653, 0.097, 9.313], [-10.303, 0.097, 9.313], [-4.952, 0.097, 9.313], [-21.004, 0.097, 9.313], [-11.819, 3.857, 10.911], [-6.469, 3.857, 10.911], [-1.118, 3.857, 10.911], [-17.17, 3.857, 10.911], [-12.258, 1.139, 10.911], [-6.907, 1.139, 10.911], [-1.557, 1.139, 10.911], [-17.608, 1.139, 10.911], [-16.047, 5.419, 11.201], [-10.696, 5.419, 11.201], [-5.346, 5.419, 11.201], [-21.397, 5.419, 11.201], [-13.381, 2.702, 11.201], [-8.031, 2.702, 11.201], [-2.68, 2.702, 11.201], [-18.732, 2.702, 11.201], [-14.934, 1.579, 11.523], [-9.584, 1.579, 11.523], [-4.233, 1.579, 11.523], [-20.285, 1.579, 11.523], [-14.494, 4.296, 11.523], [-9.143, 4.296, 11.523], [-3.793, 4.296, 11.523], [-19.844, 4.296, 11.523], [-13.406, 0.225, 13.106], [-8.083, 0.222, 13.12], [-2.722, 0.22, 13.078], [-18.771, 0.224, 13.097], [-16.003, 2.946, 13.099], [-10.635, 2.943, 13.103], [-5.322, 2.914, 13.116], [-21.355, 2.924, 13.111], [-12.975, 2.643, 13.162], [-7.63, 2.604, 13.151], [-2.286, 2.591, 13.118], [-18.306, 2.583, 13.143], [-11.107, 5.314, 13.149], [-5.768, 5.335, 13.14], [-0.396, 5.355, 13.118], [-16.443, 5.366, 13.157], [-14.47, 4.36, 14.784], [-9.142, 4.275, 14.802], [-3.8, 4.301, 14.69], [-19.824, 4.283, 14.711], [-14.944, 1.637, 14.782], [-9.604, 1.577, 14.728], [-4.207, 1.569, 14.834], [-20.26, 1.548, 14.848], [-13.367, 2.734, 15.012], [-8.014, 2.701, 15.06], [-2.669, 2.753, 14.964], [-18.685, 2.747, 15.033], [-16.05, 0.019, 14.995], [-10.679, 0.014, 15.026], [-5.394, -0.034, 15.008], [-0.01, -0.005, 14.975], [-12.256, 1.193, 15.362], [-6.897, 1.103, 15.34], [-1.5, 1.199, 15.318], [-17.57, 1.142, 15.423], [-11.849, 3.894, 15.414], [-6.47, 3.821, 15.368], [-1.144, 3.859, 15.183], [-17.126, 3.889, 15.318], [-13.296, 5.219, 16.852], [-7.974, 5.264, 16.975], [-2.677, 5.335, 16.705], [-18.799, 5.256, 16.895], [-10.723, 2.521, 16.841], [-5.316, 2.443, 16.892], [0.055, 2.627, 16.764], [-16.113, 2.494, 16.822], [-13.872, 2.935, 17.083], [-8.443, 2.559, 17.008], [-3.029, 3.091, 17.021], [-19.055, 2.854, 16.931], [-15.528, 0.236, 17.109], [-10.263, 0.102, 16.956], [-4.939, 0.052, 16.971], [-21.16, -0.361, 16.925], [-11.912, 3.924, 18.961], [-6.478, 3.811, 18.329], [-1.282, 4.032, 19.468], [-17.189, 3.909, 18.325], [-12.144, 1.24, 18.352], [-6.839, 1.033, 18.83], [-1.415, 1.302, 18.201], [-17.457, 1.153, 19.078], [-16.065, 5.229, 18.844], [-10.723, 5.416, 18.846], [-5.357, 5.3, 18.836], [-21.47, 5.519, 18.754], [-13.326, 2.558, 18.864], [-7.944, 2.822, 18.905], [-2.581, 2.59, 18.801], [-18.725, 2.797, 18.908], [-14.821, 1.437, 19.804], [-9.201, 1.314, 19.84], [-4.159, 1.499, 18.998], [-20.058, 1.364, 18.743], [-14.516, 4.214, 19.638], [-9.194, 4.252, 19.045], [-4.07, 4.016, 19.835], [-19.92, 4.285, 19.186], [-23.798, 8.911, 21.282], [-21.336, 9.829, 21.188], [-26.024, 7.604, 20.815], [-28.479, 6.374, 20.902], [-33.266, 9.352, 21.03], [-30.803, 10.439, 21.103], [-35.763, 8.211, 21.339], [-38.15, 6.932, 21.13], [-40.525, 11.238, 20.366], [-21.393, 7.084, 21.402], [-40.435, 8.34, 21.563], [-23.754, 6.198, 21.483], [-26.128, 10.335, 21.425], [-30.975, 7.755, 21.357], [-28.473, 9.028, 21.412], [-33.349, 6.62, 21.381], [-35.769, 10.877, 21.105], [-38.235, 9.674, 21.454], [-22.233, 5.755, 23.709], [-41.266, 6.969, 23.671], [-24.612, 10.067, 23.69], [-26.959, 8.844, 23.622], [-31.778, 6.383, 23.638], [-29.393, 7.635, 23.629], [-34.232, 10.663, 23.532], [-36.572, 9.486, 23.628], [-38.876, 8.22, 23.762], [-22.241, 8.486, 23.568], [-41.279, 9.718, 23.612], [-24.639, 7.36, 23.615], [-27.024, 6.151, 23.573], [-31.774, 9.126, 23.564], [-29.373, 10.351, 23.554], [-34.15, 7.95, 23.606], [-36.554, 6.757, 23.559], [-38.942, 10.969, 23.598], [-23.095, 7.204, 25.968], [-42.119, 8.411, 25.968], [-25.473, 5.996, 25.968], [-27.851, 10.223, 25.968], [-32.607, 7.808, 25.968], [-30.229, 9.015, 25.968], [-34.985, 6.6, 25.968], [-37.363, 10.827, 25.968], [-39.741, 9.619, 25.968], [-23.095, 9.921, 25.968], [-42.119, 11.129, 25.968], [-25.473, 8.713, 25.968], [-27.851, 7.506, 25.968], [-32.607, 10.525, 25.968], [-30.229, 6.298, 25.968], [-34.985, 9.317, 25.968], [-37.363, 8.109, 25.968], [-39.741, 6.902, 25.968], [-23.865, 8.572, 28.276], [-21.487, 9.779, 28.276], [-26.243, 7.364, 28.276], [-28.621, 6.156, 28.276], [-33.377, 9.175, 28.276], [-30.999, 10.383, 28.276], [-35.755, 7.968, 28.276], [-38.133, 6.76, 28.276], [-40.511, 10.987, 28.276], [-21.487, 7.062, 28.276], [-40.511, 8.27, 28.276], [-23.865, 5.854, 28.276], [-26.243, 10.081, 28.276], [-30.999, 7.666, 28.276], [-28.621, 8.874, 28.276], [-33.377, 6.458, 28.276], [-35.755, 10.685, 28.276], [-38.133, 9.477, 28.276]]}, "notes_on_the_results": {"warnings": ["The ceramic's top, from which the height is taken, is at its highest O, and 0.75 Å above the bare face's. Of the atoms in its outer 1 Å, 8 of 16 O have risen by 0.27 to 0.91 Å, 6 of 8 Ti have risen by 0.11 to 0.18 Å and 5 of 16 O have sunk by 0.21 to 0.36 Å. The rest have kept their heights within 0.1 Å."]}, "run_times": ["search of a film's placings with PET-MAD (232 atoms): 308 s on 16 vCPUs (AMD EPYC).", "r²SCAN+rVV10 relaxation of a slab, 5 runs (72 to 232 atoms): 47 to 4,765 s each on 16 vCPUs (AMD EPYC, Intel Xeon).", "r²SCAN+rVV10 levels of a slab (232 atoms): 195 s on 16 vCPUs (Intel Xeon)."]}